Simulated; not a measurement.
{"formula": "MoO2", "space_group": "Fm-3m", "property": "magnetic ordering temperature, exchange couplings and magnons", "method": {"name": "r²SCAN+U (U = 2.7 eV on Mo) fit to collinear orders' energies, with a classical Monte Carlo", "program": "The DFT code and UppASD 6.0.2", "known_error": "On oxides and fluorides with a U it was mostly too low, and came within a quarter of the measured ordering temperature for 7 of 9 in our first test but only 1 of 11 in a second, where it gave 0.1 to 2 times the measured one, and it was far too high for a ferromagnetic iodide."}, "notes": ["The couplings are from the energies of collinear orders, with the relaxed crystal held. 14 runs were made, in cells of up to 12 atoms. The k-meshes have 75 to 196 points.", "The magnons are from linear spin-wave theory without anisotropy.", "The Curie–Weiss temperature is much rougher than an ordering temperature, and can have the wrong sign where couplings compete.", "A coupling's neighbours are the number of such pairs that an atom of its first site has, on average.", "With the same couplings, quantum spins S would have mean-field and Curie–Weiss temperatures (S + 1)/S times as large as these classical ones.", "With a U the couplings and magnons may still be too strong. Classical spins order too low, which can hide that in the temperature.", "The remaining notes are on the crystal's structure and ground state.", "The gap in r²SCAN+U may be too narrow, but a U on Mo or W can also open a gap in a crystal that is really a metal.", "r²SCAN+U can choose the wrong magnetic order, or give one to a crystal that really has none."], "caution": "The crystal's structure or ground state is in some doubt; see the notes after the results.", "values": {"curie_temperature_K": 144, "mean_field_temperature_K": 205, "curie_weiss_temperature_K": 205, "model_keeps_the_order": true, "magnon_bandwidth_meV": 85, "spin_wave_stiffness_meV_Å2": 60, "exchange_stiffness_pJ_per_m": 1.6, "mean_spins_with_what_they_induce_μB": {"Mo": 2.0}, "chief_couplings": [{"pair": "Mo–Mo", "distance_Å": 3.49, "neighbours": 12, "J_meV": 5.49}, {"pair": "Mo–Mo", "distance_Å": 4.94, "neighbours": 6, "J_meV": -1.1}, {"pair": "Mo–Mo", "distance_Å": 6.05, "neighbours": 24, "J_meV": -0.09}, {"pair": "Mo–Mo", "distance_Å": 6.98, "neighbours": 12, "J_meV": -0.35}]}, "structure": {"cell": {"a": 4.938}, "sites": [["Mo", "4a", 0, 0, 0], ["O", "8c", 0.25, 0.25, 0.25]], "relaxed_in": "r²SCAN+U (U = 2.7 eV on Mo)", "starting_structure": "a calculated one from the Alexandria database"}, "ground_state": {"method": "r²SCAN+U", "program": "dft", "energy_above_hull_meV_per_atom": 0, "magnetic_order": "ferromagnetic"}, "notes_on_the_results": {"notes": ["They are fitted to E = −Σ J e·e over pairs of unit vectors, so a positive J favours parallel spins. There are 4 couplings, out to 7.0 Å, which take in those of longer bonds. The fit misses the energies by 0.05 meV per spin, where those energies span 43 meV per spin.", "All of one atom's couplings add up to: Mo +53.0 meV.", "In the model this order is stable against every small turn, so no spiral, canting or other order lies lower.", "The remaining notes are on the crystal's structure and ground state.", "A U works against bonds between atoms of Mo or W, and favours moments in their place: in our tests with r²SCAN, it removed the pairs of MoO₂'s measured structure, and took the real La₂Mo₂O₇ from 9 to 67 meV per atom above the hull. Here such atoms have moments and lie near enough to bond, so those moments, the structure and any gap may be false, and the crystal may seem more stable than it is."]}, "run_times": {"this_property": ["r²SCAN+U single point, 14 runs (spin-polarised): from 3 s (6 atoms, 150 k-points) to 8 s (12 atoms, 75 k-points) on 4 vCPUs (AMD EPYC), summing to 79 s.", "UppASD, classical Heisenberg Monte Carlo temperature scan with the model's ground state and spin waves (1 spin and 27 couplings per cell, supercells of some thousands of spins): 19 s on 16 vCPUs (Intel Xeon).", "Together these used 10 vCPU-minutes."]}}